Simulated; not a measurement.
{"material": "amorphous SiO₂/largely crystalline HfO₂ with an oxide layer of 75% Ho and 25% Ce", "family": "dipole layers between amorphous silica and largely crystalline hafnia", "design": {"dopant": "Ho", "codopant": "Ce", "share": 25}, "added_cations_1e14_per_cm2": {"Ce": 1.81, "Ho": 5.44}, "method": "Learned potentials made this structure. NEP89 quenched the two films, and PET-MAD relaxed them, and then, with every mass set to 25 u, melted the middle of the stack at 5000 K, held it at 3200 K for 4.5 ps, cooled it to 1400 K in 9 ps and then to 100 K, and relaxed it. r²SCAN in our DFT code at 500 eV (PAW, Γ point, dipole correction) then relaxed it for up to 12 steps, towards 0.12 eV/Å. Atoms tagged 0 stayed where the potentials put them, and those tagged 2 moved as one body. The undoped stacks' and crystalline oxides' values were calculated beforehand in our DFT code, with the same PAW files. A threshold shift is the vacuum step of a blank, which is the same stack with a layer of HfO₂, less this stack's. The learned potential is poor for open 4f shells, so it melted Y in place of Ho, and only the DFT relaxation tells the two apart. There Ho is trivalent, with its 4f electrons held in the core, so their levels are left out of the gap.", "check_against_measurements": "This method missed its check: for six elements, differences between mean shifts were 0.32 V off, where 0.25 was allowed and predicting no change gives 0.44. That supports a large change's direction, and not its size. The other quantities are unchecked. No measured shift was compared for Ce. No measured shift was compared for Ho.", "limits": "There is no silicon channel, gate metal or fixed charge, and the layer was put at the interface by hand. The potentials have no explicit long-range electrostatics. PET-MAD's energies favour large dipoles more than r²SCAN's do, so it probably exaggerates differences between layers. The slab's free faces can set its gap. The melt's height is fixed by an assumed volume for each oxide, which the added thickness mostly repeats.", "note": "This is one small glass. Its step scatters from glass to glass by 0.6 to 1.2 V, depending on the layer, so only the mean of many is a prediction. A state's shares are as our DFT code divides it among the atoms, and another division would give other shares.", "caution": "Some of these results are doubtful; see the notes after them.", "zero_of_the_shifts": "The blank only adds HfO₂ to HfO₂, which should shift nothing, yet its vacuum step lies 0.26 ± 0.05 V from that of the stack with no layer, for an unknown cause. So the zero of these shifts is unsure by about that much, and those from the blank were mostly more negative than the measured ones.", "threshold_shift_of_all_cells_V": {"mean": -0.411, "standard_error": 0.067, "cells": 126, "mean_from_the_stack_with_no_layer": -0.133}, "r2SCAN": {"vacuum_step_hafnia_less_silica_eV": -0.705, "slab_gap_eV": 1.378, "highest_filled_state_shares": {"Si": 0.0, "O": 0.95, "Hf": 0.05, "Ho": 0.0, "Ce": 0.0}, "lowest_empty_state_shares": {"Si": 0.0, "O": 0.06, "Hf": 0.0, "Ho": 0.0, "Ce": 0.94}, "threshold_shift_V": -0.9, "largest_force_left_eV_per_angstrom": 0.093, "dopants": {"Ce": {"effective_coordination_number": 5.9, "oxygen_bond_angstrom": 2.3, "share_of_its_oxygens_on_Si": 0.0, "share_of_its_oxygens_on_Hf": 0.92}, "Ho": {"effective_coordination_number": 5.0, "oxygen_bond_angstrom": 2.226, "share_of_its_oxygens_on_Si": 0.48, "share_of_its_oxygens_on_Hf": 0.57}}, "Si_O_Si_bridges": 42, "oxygens_on_one_Si": 12, "O_O_bonds": 0}, "structure_from_the_learned_potentials": {"cell_angstrom": [10.5, 10.5, 30.0], "elements": "Si Si O O Si O O Si O Si Si Si O O O O Si Si O O O O Si O O O O O Si O Si O O O O O Si O Si O Si O O O O O O O O O Si O Si Si Si Si O Si O O O O O Si Si O O O O O O Si O Hf O Hf O O O O O O O O O Hf O Hf Hf O O O O O O Hf Hf O Hf Hf O O O O O O Hf Hf O Hf Hf Hf O O Hf O Hf O O Hf O Hf O O Hf Hf O Hf O O O O O O Hf O O O O Hf O Hf O O Ho O O O O Ho O O O O Ho O O O Ho O Ho Ce O Ce Ho", "tags": "011000010001101000101101010110100101011010111000000101110001111011010101222121111121211212211212111121122221112122212222222212112221112211221111111111111111111111111", "positions_angstrom": [[4.136, 7.156, 6.692], [1.252, 7.768, 13.389], [6.04, 2.297, 13.666], [8.192, 3.64, 9.011], [0.783, 10.255, 6.344], [3.46, 0.611, 9.377], [5.888, 6.121, 8.911], [6.224, 7.291, 14.264], [10.328, 5.417, 8.289], [1.398, 2.364, 6.838], [1.23, 7.497, 6.264], [9.198, 5.392, 17.116], [0.218, 8.651, 12.334], [1.045, 3.868, 6.414], [2.556, 2.799, 10.301], [9.166, 0.664, 9.21], [3.33, 0.616, 7.769], [4.938, 7.411, 9.308], [6.742, 5.851, 13.507], [4.761, 0.127, 7.23], [5.982, 0.32, 11.847], [8.895, 6.922, 12.471], [5.347, 4.935, 7.889], [2.99, 0.813, 12.084], [4.253, 4.158, 8.798], [7.044, 10.232, 16.983], [7.31, 9.97, 7.446], [4.163, 7.376, 10.698], [9.372, 8.122, 11.524], [4.71, 5.647, 6.573], [8.422, 3.384, 10.59], [0.608, 2.029, 8.219], [0.932, 1.259, 5.709], [0.996, 0.735, 10.512], [3.703, 7.352, 8.251], [3.44, 5.005, 11.224], [5.804, 9.42, 7.514], [5.01, 2.85, 11.151], [8.218, 5.518, 12.803], [8.168, 1.87, 7.064], [10.428, 1.589, 9.627], [9.794, 10.191, 6.941], [4.916, 6.868, 15.08], [8.168, 9.212, 11.536], [2.421, 7.14, 12.464], [0.265, 6.257, 5.82], [1.03, 7.616, 7.893], [5.348, 8.243, 6.446], [2.071, 10.156, 7.363], [5.714, 8.797, 9.018], [7.937, 3.423, 7.437], [9.944, 2.784, 10.619], [8.584, 0.428, 7.688], [2.594, 1.199, 10.606], [3.882, 3.722, 10.347], [2.827, 6.5, 11.064], [6.418, 3.913, 7.26], [10.377, 4.962, 6.727], [2.784, 7.264, 5.836], [2.692, 4.086, 15.324], [1.507, 6.444, 10.105], [8.207, 4.785, 11.356], [7.49, 2.32, 11.347], [0.256, 6.779, 9.058], [6.928, 9.666, 12.529], [0.655, 6.541, 14.188], [2.973, 2.084, 7.14], [9.686, 7.598, 9.986], [0.846, 8.879, 5.493], [10.189, 4.218, 16.527], [8.918, 4.305, 6.482], [6.063, 1.955, 12.054], [3.531, 0.29, 24.443], [10.151, 7.288, 22.979], [6.017, 2.038, 22.679], [5.669, 3.78, 18.763], [6.015, 5.537, 22.686], [9.643, 6.914, 16.718], [1.935, 3.332, 20.235], [4.857, 3.574, 20.633], [7.372, 7.814, 15.278], [2.528, 7.608, 16.801], [0.766, 9.036, 22.687], [8.869, 4.591, 13.931], [0.764, 5.539, 22.692], [8.687, 5.572, 20.473], [1.427, 10.385, 17.358], [2.238, 2.039, 24.071], [5.784, 7.337, 19.255], [8.78, 3.787, 24.448], [8.741, 2.043, 22.483], [1.78, 8.641, 19.594], [7.278, 10.438, 19.886], [3.494, 2.045, 22.487], [4.709, 9.082, 18.675], [10.151, 3.788, 22.976], [3.433, 2.127, 20.411], [5.081, 3.706, 16.599], [0.692, 10.451, 19.19], [5.821, 0.389, 18.51], [6.016, 9.037, 22.684], [9.796, 0.117, 20.789], [9.804, 3.805, 20.779], [3.492, 9.036, 22.49], [3.529, 3.787, 24.445], [8.738, 5.537, 22.491], [2.237, 5.537, 24.076], [3.475, 9.224, 20.414], [7.462, 8.079, 18.414], [8.546, 8.833, 20.251], [2.237, 9.036, 24.074], [6.678, 0.848, 15.3], [8.78, 0.29, 24.438], [8.778, 7.288, 24.449], [7.486, 9.036, 24.072], [7.918, 2.236, 15.787], [10.154, 0.288, 22.97], [6.339, 3.786, 24.497], [3.488, 5.537, 22.489], [7.488, 2.039, 24.068], [3.528, 7.287, 24.444], [4.904, 0.288, 22.973], [6.341, 0.29, 24.497], [1.088, 3.786, 24.503], [0.839, 3.802, 18.747], [7.486, 5.536, 24.074], [9.883, 7.274, 20.788], [3.381, 2.422, 16.306], [1.091, 0.289, 24.497], [1.088, 7.29, 24.507], [6.338, 7.288, 24.5], [7.276, 7.125, 20.642], [4.737, 0.359, 20.745], [2.209, 0.473, 20.368], [4.9, 3.787, 22.972], [8.74, 9.034, 22.489], [4.8, 0.711, 16.25], [4.566, 7.532, 20.818], [0.766, 2.04, 22.684], [4.901, 7.286, 22.973], [2.413, 1.072, 15.126], [8.451, 8.66, 16.726], [7.314, 4.288, 19.831], [10.101, 1.814, 18.667], [3.629, 5.764, 16.519], [1.846, 9.026, 14.23], [9.768, 5.387, 18.691], [4.31, 1.999, 18.522], [9.771, 9.039, 18.589], [0.942, 7.233, 18.196], [5.082, 5.744, 18.36], [1.766, 2.587, 17.434], [6.895, 2.131, 18.553], [7.532, 10.337, 13.864], [2.979, 9.572, 16.087], [9.569, 10.123, 15.872], [6.056, 8.374, 13.034], [1.968, 5.312, 18.155], [6.914, 4.071, 15.189], [0.182, 2.187, 14.248], [0.599, 4.424, 14.534], [8.43, 2.022, 20.168], [7.654, 5.063, 16.955], [10.327, 1.498, 16.246], [1.303, 0.484, 13.315]]}, "structure_after_r2SCAN": {"cell_angstrom": [10.5, 10.5, 30.0], "elements": "Si Si O O Si O O Si O Si Si Si O O O O Si Si O O O O Si O O O O O Si O Si O O O O O Si O Si O Si O O O O O O O O O Si O Si Si Si Si O Si O O O O O Si Si O O O O O O Si O Hf O Hf O O O O O O O O O Hf O Hf Hf O O O O O O Hf Hf O Hf Hf O O O O O O Hf Hf O Hf Hf Hf O O Hf O Hf O O Hf O Hf O O Hf Hf O Hf O O O O O O Hf O O O O Hf O Hf O O Ho O O O O Ho O O O O Ho O O O Ho O Ho Ce O Ce Ho", "tags": "011000010001101000101101010110100101011010111000000101110001111011010101222121111121211212211212111121122221112122212222222212112221112211221111111111111111111111111", "positions_angstrom": [[4.136, 7.156, 6.692], [1.166, 7.75, 13.264], [5.912, 2.254, 13.526], [8.192, 3.64, 9.011], [0.783, 10.255, 6.344], [3.46, 0.611, 9.377], [5.888, 6.121, 8.911], [6.069, 7.276, 14.001], [10.328, 5.417, 8.289], [1.398, 2.364, 6.838], [1.23, 7.497, 6.264], [9.094, 5.357, 16.764], [0.161, 8.643, 12.196], [1.045, 3.868, 6.414], [2.522, 2.806, 10.286], [9.166, 0.664, 9.21], [3.33, 0.616, 7.769], [4.938, 7.411, 9.308], [6.602, 5.813, 13.298], [4.761, 0.127, 7.23], [5.933, 0.327, 11.618], [8.743, 7.008, 12.399], [5.347, 4.935, 7.889], [2.998, 0.801, 12.055], [4.253, 4.158, 8.798], [7.01, 10.211, 16.724], [7.31, 9.97, 7.446], [4.162, 7.364, 10.687], [9.294, 8.145, 11.417], [4.71, 5.647, 6.573], [8.432, 3.398, 10.576], [0.608, 2.029, 8.219], [0.932, 1.259, 5.709], [0.992, 0.732, 10.506], [3.703, 7.352, 8.251], [3.409, 5.003, 11.218], [5.804, 9.42, 7.514], [5.002, 2.86, 11.051], [8.13, 5.567, 12.682], [8.168, 1.87, 7.064], [10.425, 1.592, 9.623], [9.794, 10.191, 6.941], [4.734, 6.913, 14.797], [8.116, 9.253, 11.338], [2.424, 7.202, 12.414], [0.265, 6.257, 5.82], [1.03, 7.616, 7.893], [5.348, 8.243, 6.446], [2.071, 10.156, 7.363], [5.714, 8.797, 9.018], [7.937, 3.423, 7.437], [9.953, 2.798, 10.606], [8.584, 0.428, 7.688], [2.592, 1.208, 10.591], [3.846, 3.733, 10.324], [2.821, 6.506, 11.047], [6.418, 3.913, 7.26], [10.377, 4.962, 6.727], [2.784, 7.264, 5.836], [2.571, 4.05, 15.06], [1.489, 6.441, 10.106], [8.217, 4.844, 11.238], [7.493, 2.352, 11.344], [0.256, 6.779, 9.058], [6.844, 9.652, 12.306], [0.554, 6.466, 13.946], [2.973, 2.084, 7.14], [9.635, 7.581, 9.91], [0.846, 8.879, 5.493], [10.093, 4.168, 16.219], [8.918, 4.305, 6.482], [6.025, 1.937, 11.924], [3.402, 0.225, 24.053], [10.022, 7.223, 22.589], [5.888, 1.973, 22.289], [5.531, 3.744, 18.421], [5.886, 5.472, 22.296], [9.545, 6.874, 16.368], [1.797, 3.296, 19.904], [4.722, 3.514, 20.278], [7.221, 7.792, 15.003], [2.379, 7.551, 16.544], [0.637, 8.971, 22.297], [8.767, 4.615, 13.792], [0.635, 5.474, 22.302], [8.531, 5.527, 20.101], [1.318, 10.355, 17.069], [2.109, 1.974, 23.681], [5.646, 7.296, 18.854], [8.651, 3.722, 24.058], [8.612, 1.978, 22.094], [1.639, 8.577, 19.27], [7.164, 10.393, 19.538], [3.365, 1.98, 22.097], [4.549, 9.021, 18.259], [10.022, 3.723, 22.586], [3.278, 2.083, 20.042], [4.987, 3.669, 16.268], [0.572, 10.371, 18.887], [5.663, 0.353, 18.19], [5.887, 8.972, 22.294], [9.655, 0.066, 20.423], [9.668, 3.742, 20.378], [3.363, 8.971, 22.1], [3.4, 3.722, 24.056], [8.609, 5.472, 22.101], [2.108, 5.472, 23.686], [3.353, 9.159, 20.038], [7.342, 8.025, 18.057], [8.402, 8.768, 19.882], [2.108, 8.971, 23.684], [6.588, 0.832, 15.088], [8.651, 0.226, 24.048], [8.649, 7.223, 24.059], [7.357, 8.971, 23.682], [7.86, 2.219, 15.518], [10.025, 0.223, 22.581], [6.21, 3.722, 24.107], [3.36, 5.472, 22.099], [7.359, 1.974, 23.678], [3.4, 7.222, 24.054], [4.775, 0.224, 22.583], [6.212, 0.225, 24.107], [0.96, 3.721, 24.113], [0.695, 3.772, 18.425], [7.357, 5.472, 23.684], [9.751, 7.214, 20.388], [3.272, 2.384, 16.04], [0.962, 0.224, 24.107], [0.959, 7.225, 24.117], [6.209, 7.223, 24.11], [7.132, 7.071, 20.265], [4.627, 0.304, 20.305], [2.094, 0.407, 20.041], [4.771, 3.722, 22.582], [8.611, 8.969, 22.099], [4.727, 0.647, 16.04], [4.456, 7.48, 20.426], [0.637, 1.975, 22.294], [4.772, 7.221, 22.583], [2.338, 1.007, 14.904], [8.366, 8.632, 16.395], [7.177, 4.227, 19.473], [9.957, 1.748, 18.33], [3.477, 5.738, 16.212], [1.714, 9.004, 14.126], [9.644, 5.36, 18.342], [4.133, 1.996, 18.154], [9.653, 8.982, 18.229], [0.789, 7.165, 17.904], [4.94, 5.7, 17.988], [1.611, 2.546, 17.112], [6.726, 2.081, 18.21], [7.41, 10.302, 13.66], [2.902, 9.515, 15.907], [9.514, 10.061, 15.512], [5.97, 8.342, 12.742], [1.843, 5.262, 17.836], [6.792, 4.014, 14.926], [0.129, 2.149, 13.972], [0.521, 4.346, 14.264], [8.3, 1.961, 19.806], [7.546, 5.034, 16.638], [10.219, 1.448, 15.973], [1.233, 0.419, 13.142]]}, "notes_on_the_results": {"known_limit": "Where our DFT code holds a lanthanide's 4f shell in the core, it uses pslibrary's PAW files with an added f projector. That projector was set by agreement with VASP, so a repeat in VASP isn't wholly independent. "}, "run_times": ["melt and quench of 2 cells with the learned potential PET-MAD, 64 runs (165 atoms): 2,097 to 5,542 s each on 4 vCPUs (AMD EPYC, Intel Xeon).", "r²SCAN relaxation in our DFT code, 128 runs (165 atoms): 341 to 6,477 s each on 16 vCPUs (AMD EPYC, Intel Xeon).", "HSE06 single point in our DFT code, 4 runs (165 atoms): 601 to 777 s each on 16 vCPUs (AMD EPYC)."]}